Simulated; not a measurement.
{"formula": "Na3Yb2(BO3)3", "space_group": "Amm2", "property": "band gap", "method": {"name": "HSE06, without phonons or spin–orbit coupling", "program": "dft", "known_error": "We have no test on such magnets, and in our tests on 44 magnetic insulators of 3d metals HSE06 missed the measured gap by 0.7 eV on average."}, "notes": ["Whether the gap is direct is judged in the zone of the magnetic cell, which is twice as large as the crystal's primitive cell and folds its bands.", "Spin–orbit coupling, which is left out, splits a partly filled f shell, and may change this gap markedly.", "The remaining notes are on the crystal's structure and ground state.", "r²SCAN binds trivalent Yb too weakly, by about 0.6 eV for each Yb atom beyond its usual error, and divalent YbCl₂ by 0.4, in our tests against measurement. It also puts Yb's filled 4f levels too high, which narrows the gap of a compound of divalent Yb or closes it.", "r²SCAN can choose the wrong magnetic order, or give one to a crystal that really has none."], "caution": "The crystal's structure or ground state is in some doubt; see the notes after the results.", "values": {"band_gap_eV": 4.0, "gap_type": "indirect, but nearly direct", "least_direct_gap_eV": 4.02, "band_gap_with_spin_orbit_eV": null}, "structure": {"cell": {"a": 5.063, "b": 10.885, "c": 6.651}, "sites": [["Na", "2a", 0, 0, 0], ["Na", "2a", 0, 0, 0.4579], ["Na", "2b", 0.5, 0, 0.7024], ["Yb", "4e", 0.5, 0.2108, 0.3437], ["B", "2b", 0.5, 0, 0.1234], ["B", "4d", 0, 0.226, 0.6643], ["O", "2b", 0.5, 0, 0.3313], ["O", "4d", 0, 0.1585, 0.2401], ["O", "4e", 0.5, 0.1097, 0.0239], ["O", "8f", 0.2379, 0.1661, 0.6346]], "relaxed_in": "r²SCAN", "starting_structure": "a guess, made by putting other elements into another crystal's structure, and relaxing or resizing it with learned potentials"}, "ground_state": {"method": "r²SCAN", "program": "dft", "energy_above_hull_meV_per_atom": 15, "band_gap_eV": 0.56, "band_gap_with_spin_orbit_eV": 0.42, "magnetic_order": "antiferromagnetic"}, "notes_on_the_results": {"notes": ["HSE06 with spin–orbit coupling isn't set up here for magnets. The change that the coupling makes in r²SCAN would leave a gap of 3.87 eV, but what it does to this partly filled shell there needn't hold in HSE06.", "The remaining notes are on the crystal's structure and ground state.", "In its magnetic order, a distortion strains the crystal by up to 0.3% and shifts atoms by up to 0.02 Å, which is averaged out in the structure that is given.", "The ground state's band edges weren't searched for again with spin–orbit coupling, so its gap with that may be too wide."]}, "run_times": {"this_property": ["HSE06 single point with band energies (34 atoms, 24 k-points, bands at 5 k-points, spin-polarised): 38 min on 16 vCPUs (Intel Xeon)."]}}